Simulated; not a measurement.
{"formula": "HgIn2Te4", "space_group": "I-42m", "property": "the elastic constants, and the bulk, shear and Young's moduli", "method": {"name": "small strains, starting from the crystal as relaxed in PBE+D3", "program": "our DFT code", "run_in": "PBE+D3", "as_run": ["Our DFT code strained the relaxed crystal, in PBE+D3."], "in_general": "The cell is strained slightly along each independent direction, its atoms are relaxed, and the elastic constants are read from the stresses, in the ground state's own method and magnetic order. The moduli are Hill's means for a dense polycrystal at 0 K. They say how a perfect crystal gives at first, and nothing of when it yields or breaks. Our DFT code, VASP or ABINIT gives the forces and stresses, and our own scripts fit the constants to them. Outside our DFT code they also relax the atoms, and they correct VASP's stress for its cutoff.", "caveats": ["Two orderings of Hg and In have been reported. This is the one in I-42m, and the one in I-4 is calculated apart."]}, "notes": ["Our DFT code strained the relaxed crystal, in PBE+D3."], "values": {"bulk_modulus_in_GPa": 29, "shear_modulus_in_GPa": 15, "Young's_modulus_in_GPa": 38}, "structure": {"cell": {"a": 6.2, "c": 12.558}, "sites": [["Hg", "2a", 0, 0, 0], ["In", "4d", 0, 0.5, 0.25], ["Te", "8i", 0.285, 0.285, 0.1104]], "relaxed_in": "PBE+D3", "starting_structure": "a guess, made by ordering Hg and In as in a defect stannite, in the cell of an entry of the Crystallography Open Database"}, "notes_on_the_results": {"notes": ["Elastic constants in GPa (atoms relaxed under strains of about 1%, x along a and y in the plane of a and b): C₁₁ = 42.0, C₁₂ = 27.4, C₁₃ = 21.7, C₃₃ = 39.2, C₄₄ = 19.1, C₆₆ = 25.1.", "A polycrystal, by Hill's mean: bulk modulus 29.3 GPa, shear modulus 14.6 GPa, Young's modulus 37.6 GPa, Poisson's ratio 0.29."]}, "run_times": {"this_calculation": ["Our DFT code, PBE+D3 relaxation in a fixed cell for the elastic constants, 4 runs (7 atoms, 11×11×11 k-mesh): from 61 s (4 steps) to 2.2 min (5 steps) on 16 vCPUs, summing to 5.5 min."]}}